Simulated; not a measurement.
{"formula": "Cu2Ga2Se3S", "space_group": "C2", "property": "surface energy and band edges", "of": {"face": "(1 1 0)", "terminations": ["Cu, with Se at 0.51 Å beneath it as cut", "Se, with Ga at 0.67 Å beneath it as cut"]}, "method": {"name": "r²SCAN on a slab, with HSE06 for the band edges that are marked so", "program": "dft", "known_error": "In our tests on ten faces, ionisation energies were on average 0.4 eV off in HSE06 and 0.8 in r²SCAN, and up to 1.1 and 1.7 too low (MgO), and seven faces' affinities 0.3 and 0.4 eV off on average, and up to 0.9 and 1.2; the surface energy is untested."}, "notes": ["The cut breaks 8.8 Cu–Se (2.41 to 2.43 Å) and 2.9 Ga–Se (2.42 Å) bonds per nm², for the two new faces together.", "The slab's two sides differ, so its energy and stress are their means, and any pair of numbers is in the order of the terminations.", "The slab is bare and stoichiometric. A learned potential (PET-OMat) chose its cut and starting positions, from which r²SCAN relaxed it, with its middle held. A reconstruction may have been missed.", "The remaining notes are on the crystal's structure and ground state.", "r²SCAN puts Cu's and Ag's filled d levels too high, so such a compound's gap is typically 0.6 to 1.1 eV too narrow, and can close."], "caution": "Some of these results are doubtful; see the notes after them.", "values": {"mean_surface_energy_J_per_m2": 0.46, "ionisation_energy_eV": [5.06, 5.15], "electron_affinity_eV": [4.32, 4.41], "ionisation_energy_hse06_eV": [5.65, 5.68], "electron_affinity_hse06_eV": [4.11, 4.14], "mean_tensile_surface_stress_averaged_over_directions_N_per_m": 0.2, "outer_atoms_move_out_from_slab_middle_A": [{"Cu": -0.85}, {"Se": -0.06}]}, "structure": {"cell": {"a": 12.236, "b": 5.542, "c": 5.526, "beta": 116.53}, "sites": [["Cu", "4c", 0.1177, 0, 0.8518], ["Ga", "4c", 0.1232, 0.4804, 0.3787], ["Se", "2a", 0, 0.7396, 0], ["Se", "4c", 0.2502, 0.735, 0.7568], ["S", "2b", 0, 0.2409, 0.5]], "relaxed_in": "r²SCAN", "starting_structure": "a calculated one from the Open Quantum Materials Database", "slab": {"atoms": 40, "thickness_A": 24.7, "surface_cell": {"a": 5.53, "b": 6.72, "gamma": 114.0}}}, "ground_state": {"method": "r²SCAN", "program": "dft", "energy_above_hull_meV_per_atom": 4, "magnetic_order": "none"}, "notes_on_the_results": {"notes": ["Relaxing moves Cu atoms by up to 1.0 Å, so the values are of a face that has rearranged, and may no longer end as it was cut.", "Another cut of this face gives 0.51 J/m², as the mean of its two sides."]}, "run_times": {"this_property": ["The learned potential PET-OMat, first guess at the structure, which DFT may not use (8 atoms): 9 s on 4 vCPUs (AMD EPYC).", "The learned potential PET-OMat, screening and relaxations of candidate slabs, 3 runs (at most 128 atoms): from 40 s (1 face) to 2.8 min (15 faces) on 16 vCPUs (Intel Xeon), summing to 4.1 min.", "r²SCAN single point, 15 runs (cell with vacuum): from 29 s (24 atoms, 25 k-points) to 86 s (40 atoms, 25 k-points) on 16 vCPUs (AMD EPYC), summing to 14 min.", "r²SCAN single point, 8 runs: from 35 s (8 atoms, 210 k-points) to 43 s (24 atoms, 9 k-points, cell with vacuum) on 4 vCPUs (AMD EPYC), summing to 5.2 min.", "r²SCAN relaxation in a fixed cell, 10 runs (16 k-points, cell with vacuum): from 27 s (24 atoms, 4 steps) to 66 s (40 atoms, 6 steps) on 16 vCPUs (AMD EPYC), summing to 7.8 min.", "r²SCAN single point with band energies, 5 runs (40 atoms, cell with vacuum): from 85 s (25 k-points, bands at 20 k-points) to 1.8 min (30 k-points, bands at 29 k-points) on 16 vCPUs (AMD EPYC), summing to 8.4 min.", "r²SCAN single point with band energies, 2 runs (8 atoms, bands at 1 k-point): 16 s (135 k-points) and 17 s (5×5×5 k-mesh) on 4 vCPUs (AMD EPYC).", "HSE06 single point (8 atoms, 5×5×5 k-mesh): 66 s on 16 vCPUs (Intel Xeon).", "HSE06 single point, 5 runs (24 atoms, 9 k-points, cell with vacuum): 9.2 to 11 min each on 16 vCPUs (AMD EPYC), summing to 50 min.", "Together these used 23 vCPU-hours.", "These runs were for 5 cuts of its faces together."]}}